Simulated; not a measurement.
{"formula": "YCo4As2", "space_group": "P4_2/mnm", "property": "Bader charges", "method": {"name": "r²SCAN, with Bader's analysis of the density", "program": "our DFT code", "known_error": "In our tests on over 100 crystals, our DFT code's and VASP's mean charges of an element differed by 0.01 e in the median, and by about 0.3 e at most, in perchlorates, where our DFT code's match a calculation with all the electrons."}, "notes": ["A Bader charge is not an oxidation state: in a salt it's usually smaller, and in an alloy it also counts how the atoms share the space.", "Our own script averages the atoms' charges, and gives any maximum of the density on a bond between two like atoms of a non-metal or metalloid to those atoms.", "Electrons between the atoms, as in an electride, count as an atom's unless the density has a maximum there.", "The remaining notes are on the crystal's structure and ground state.", "r²SCAN puts the magnetic metals Cr, Fe and Co too low in energy beside many of their compounds, so one that has been made can seem unstable, most of all where that element is among its competing phases.", "r²SCAN can give a metal moments that are too large, or that the real one lacks, and can choose the wrong order."], "values": {"mean_charges_e": {"Y": 1.71, "Co": 0.06, "As": -0.97}, "mean_basin_volumes_Å3": {"Y": 14.1, "Co": 12.0, "As": 18.5}}, "structure": {"cell": {"a": 7.229, "c": 3.796}, "sites": [["Y", "2a", 0, 0, 0], ["Co", "8i", 0.148, 0.5848, 0], ["As", "4f", 0.2825, 0.2825, 0]], "relaxed_in": "r²SCAN", "starting_structure": "a guess, made by putting other elements into another crystal's structure, and relaxing or resizing it with learned potentials"}, "ground_state": {"method": "r²SCAN", "program": "our DFT code", "energy_above_hull_meV_per_atom": 107, "magnetic_order": "ferromagnetic"}, "run_times": {"this_property": ["Our DFT code, r²SCAN single point with Bader charges (14 atoms, 448 k-points, spin-polarised): 54 s on 16 vCPUs (Intel Xeon)."]}}